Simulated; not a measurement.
{"material": "amorphous Al₀.₈Mg₀.₂O₁.₄ on GaN", "family": "amorphous insulators on GaN and silicon carbide", "design": {"channel": "GaN", "host": "Al", "guest": "Mg", "share": 0.2, "nitrogen": 0}, "what": "one cell of amorphous Al₀.₈Mg₀.₂O₁.₄", "formula": "Al40Mg10O70", "method": "Quenched from the melt with the learned potential PET-MAD, which also gave the vibrations, and relaxed with its cell in r²SCAN (our DFT code). The gap with vibrations is from one snapshot, so its difference from the gap at rest is noisy. A gap is at Γ. It passes over one filled level for every 20 anions, and up to as many empty ones that are spread over fewer than ten atoms. Our DFT code is version 0.2.0, and VASP is version 6.6.1, in our patched build r10. PET-MAD gives forces in two ways, as the gradient of its energy and by a quicker direct prediction, which needn't agree with it. This cell was quenched with the gradient, and the glasses in the method's own check against measurements with the direct forces. The optical permittivity is from r²SCAN in VASP.", "check_against_measurements": {"summary": "Barriers for holes were compared with 18 photoemission values from three groups, mostly of simple oxides on GaN. A change of insulator within one group's values was 0.63 eV off, against 1.03 eV for predicting no change, but among the metal oxides alone it was hardly better than predicting no change. Barriers for electrons failed the same check (1.6 eV off, no better than no change), and oxynitrides, the interface's own dipole and the other properties are unchecked.", "properties": {"barrier for holes": {"bar": "missed, with an error in a change of 0.63 eV, where 0.5 was allowed and predicting no change gives 1.03", "least_change_taken_as_resolved": "0.65 eV"}}, "failed": {"barrier for electrons": "an error in a change of 1.63 eV, against a bar of 0.50 and 1.60 for predicting no change"}}, "known_limit": "Against 12 measured cases on GaN and SiC, ten of this method's conduction edges were within about 0.8 eV, as often high as low. MgO's was about 3 eV too low, and that of an oxide of Al and Ti 1.5 eV too high. So a change in the barrier for electrons between insulators was no better than predicting none.", "caveats": ["By our own rule, a cell is partly crystallised if its cations' strongest Bragg peak is over half a perfect crystal's. Glassy ones have 0.15 to 0.4 of it, and some lie between.", "The hybrid's gaps of these glasses can miss those of real films by about 2 eV either way. Silica's is 9.9 eV against a measured 8.9 (Afanas'ev and Stesmans, 2000), and MgO's barriers on GaN are 2.3 eV for holes and 0.1 for electrons, against a measured 1.2 and 2.8 (Supardan and colleagues, 2019)."], "quench_ps": 13.8, "partly_crystallised": false, "density_g_cm3": 3.002, "optical_permittivity_zz": 2.723, "gap_ev": {"r2scan": 4.236, "hse06": 5.294, "dielectric_dependent_pbe0": 7.208, "dielectric_dependent_pbe0_with_vibrations": 6.779}, "cations": {"Al": {"anions_around": 4.375, "median_bond_angstrom": 1.791}, "Mg": {"anions_around": 4.6, "median_bond_angstrom": 2.029}}, "largest_force_left_ev_angstrom": 0.02, "structure_from_learned_potential": {"lattice_angstrom": [[11.071, 0.0, 0.0], [0.0, 11.071, 0.0], [0.0, 0.0, 11.071]], "sites_fractional": [["Al", 0.0859, 0.5678, 0.8438], ["O", 0.313, 0.5458, 0.0793], ["Al", 0.5099, 0.8657, 0.9428], ["O", 0.6303, 0.2597, 0.306], ["O", 0.8054, 0.0922, 0.3653], ["O", 0.2363, 0.8123, 0.1059], ["O", 0.8815, 0.011, 0.1448], ["Al", 0.6116, 0.5072, 0.2673], ["O", 0.0247, 0.8176, 0.6781], ["Al", 0.4559, 0.2809, 0.2927], ["O", 0.4239, 0.187, 0.9276], ["Mg", 0.1649, 0.3541, 0.369], ["O", 0.5833, 0.655, 0.2181], ["O", 0.0982, 0.4367, 0.9361], ["Al", 0.238, 0.4205, 0.6464], ["O", 0.6634, 0.313, 0.8324], ["O", 0.4293, 0.9637, 0.0594], ["O", 0.0716, 0.9018, 0.9439], ["O", 0.8429, 0.9294, 0.5645], ["O", 0.4888, 0.9171, 0.7983], ["O", 0.9457, 0.172, 0.5405], ["O", 0.6424, 0.7777, 0.524], ["O", 0.7018, 0.5734, 0.9319], ["O", 0.9904, 0.5628, 0.3725], ["O", 0.5232, 0.1714, 0.6958], ["Al", 0.6478, 0.1017, 0.3335], ["Al", 0.859, 0.5775, 0.9803], ["O", 0.4736, 0.2283, 0.1413], ["Al", 0.0422, 0.1076, 0.4201], ["Al", 0.7772, 0.788, 0.6082], ["Al", 0.9856, 0.8467, 0.5219], ["Mg", 0.613, 0.8511, 0.1857], ["Al", 0.9027, 0.1025, 0.7903], ["O", 0.1875, 0.0982, 0.4857], ["Mg", 0.5128, 0.4127, 0.7781], ["O", 0.7084, 0.2244, 0.5336], ["Al", 0.954, 0.475, 0.2426], ["Al", 0.4066, 0.3147, 0.0225], ["O", 0.5154, 0.8347, 0.344], ["O", 0.3435, 0.3432, 0.7415], ["O", 0.4415, 0.7243, 0.9724], ["Al", 0.7732, 0.0747, 0.5497], ["Al", 0.5833, 0.5455, 0.5825], ["O", 0.6291, 0.0767, 0.9427], ["Al", 0.8506, 0.5605, 0.494], ["O", 0.9967, 0.9563, 0.39], ["O", 0.5079, 0.4228, 0.9653], ["O", 0.7631, 0.091, 0.7161], ["Al", 0.2907, 0.9569, 0.1456], ["O", 0.1299, 0.7738, 0.4691], ["Al", 0.3105, 0.1124, 0.3885], ["O", 0.7876, 0.8222, 0.2691], ["O", 0.6533, 0.8473, 0.0129], ["O", 0.8538, 0.4129, 0.9841], ["Al", 0.5396, 0.8949, 0.4914], ["Al", 0.6906, 0.3822, 0.9738], ["Al", 0.5548, 0.2442, 0.5543], ["Al", 0.1495, 0.2145, 0.1583], ["Al", 0.1083, 0.6749, 0.3434], ["Al", 0.7006, 0.6214, 0.776], ["O", 0.7508, 0.7724, 0.764], ["O", 0.6308, 0.0393, 0.1831], ["Al", 0.7365, 0.3078, 0.1953], ["Al", 0.2982, 0.69, 0.0222], ["Al", 0.9775, 0.3274, 0.9385], ["O", 0.8613, 0.0319, 0.9253], ["O", 0.9378, 0.2638, 0.7909], ["O", 0.8875, 0.7155, 0.5134], ["O", 0.7429, 0.2298, 0.0632], ["O", 0.1777, 0.062, 0.1224], ["O", 0.6605, 0.4348, 0.1375], ["O", 0.2694, 0.4475, 0.4878], ["O", 0.0635, 0.2145, 0.3061], ["O", 0.8569, 0.3581, 0.2796], ["O", 0.9326, 0.5898, 0.8385], ["O", 0.5345, 0.3965, 0.5828], ["O", 0.1036, 0.4363, 0.2038], ["O", 0.2985, 0.076, 0.7226], ["Mg", 0.543, 0.5911, 0.0307], ["Al", 0.3669, 0.5376, 0.3984], ["O", 0.8701, 0.5734, 0.1508], ["Mg", 0.1691, 0.7202, 0.6382], ["Al", 0.8683, 0.9634, 0.2926], ["Al", 0.3855, 0.1917, 0.7756], ["O", 0.1504, 0.6688, 0.952], ["O", 0.3947, 0.8943, 0.5519], ["Mg", 0.8352, 0.2818, 0.4324], ["Mg", 0.3194, 0.823, 0.3964], ["O", 0.0391, 0.7455, 0.2104], ["O", 0.2414, 0.8396, 0.7488], ["O", 0.2562, 0.3092, 0.069], ["O", 0.9008, 0.4132, 0.5393], ["O", 0.4647, 0.4418, 0.3062], ["O", 0.3198, 0.978, 0.3034], ["O", 0.1228, 0.3127, 0.6328], ["O", 0.6234, 0.0237, 0.4746], ["O", 0.4534, 0.1861, 0.4332], ["Al", 0.1898, 0.4516, 0.0697], ["Al", 0.5118, 0.1012, 0.0498], ["O", 0.4864, 0.616, 0.4697], ["O", 0.7409, 0.5756, 0.6221], ["Mg", 0.1563, 0.1389, 0.6515], ["O", 0.1746, 0.5562, 0.7098], ["Al", 0.9658, 0.3089, 0.636], ["O", 0.0448, 0.049, 0.7502], ["Al", 0.0995, 0.9036, 0.7887], ["Al", 0.6015, 0.7004, 0.3823], ["Al", 0.3644, 0.929, 0.7074], ["Al", 0.6446, 0.1578, 0.8024], ["O", 0.2902, 0.2448, 0.2949], ["O", 0.7051, 0.5588, 0.3928], ["O", 0.5495, 0.5813, 0.7364], ["O", 0.269, 0.6487, 0.3377], ["O", 0.9041, 0.7482, 0.0217], ["Al", 0.7578, 0.0695, 0.0516], ["Mg", 0.0177, 0.0457, 0.0329], ["O", 0.0287, 0.2232, 0.0433], ["Al", 0.8809, 0.7286, 0.1808], ["Al", 0.078, 0.7811, 0.0459], ["Mg", 0.8011, 0.8523, 0.9133]]}, "structure_after_r2scan": {"lattice_angstrom": [[10.999, -0.163, 0.078], [-0.163, 11.436, -0.06], [0.078, -0.06, 10.745]], "sites_fractional": [["Al", 0.0882, 0.5654, 0.8469], ["O", 0.3168, 0.5617, 0.0705], ["Al", 0.5159, 0.8766, 0.9372], ["O", 0.6357, 0.2594, 0.3032], ["O", 0.8079, 0.083, 0.3663], ["O", 0.2333, 0.8178, 0.1074], ["O", 0.8775, 0.9838, 0.143], ["Al", 0.6179, 0.4977, 0.2641], ["O", 0.0257, 0.8222, 0.6813], ["Al", 0.4605, 0.2799, 0.294], ["O", 0.4155, 0.1867, 0.9275], ["Mg", 0.1668, 0.3457, 0.3749], ["O", 0.5846, 0.6387, 0.2114], ["O", 0.097, 0.4403, 0.9432], ["Al", 0.2385, 0.4226, 0.6451], ["O", 0.6616, 0.3223, 0.8332], ["O", 0.4275, 0.9682, 0.052], ["O", 0.0622, 0.9007, 0.9502], ["O", 0.8415, 0.9297, 0.5706], ["O", 0.4935, 0.9225, 0.7887], ["O", 0.9437, 0.175, 0.5413], ["O", 0.6407, 0.7738, 0.5223], ["O", 0.6998, 0.5721, 0.9341], ["O", 0.9884, 0.5649, 0.3831], ["O", 0.5248, 0.1805, 0.6974], ["Al", 0.648, 0.1072, 0.3422], ["Al", 0.8612, 0.5761, 0.9816], ["O", 0.4766, 0.2293, 0.1394], ["Al", 0.0356, 0.1068, 0.4161], ["Al", 0.7743, 0.791, 0.6091], ["Al", 0.9878, 0.8476, 0.5228], ["Mg", 0.6097, 0.8623, 0.1871], ["Al", 0.9043, 0.1036, 0.7902], ["O", 0.1818, 0.0989, 0.482], ["Mg", 0.51, 0.4111, 0.7702], ["O", 0.7036, 0.2111, 0.521], ["Al", 0.9559, 0.4784, 0.2485], ["Al", 0.4092, 0.3119, 0.022], ["O", 0.5116, 0.8214, 0.3388], ["O", 0.34, 0.3397, 0.7376], ["O", 0.4464, 0.7383, 0.9747], ["Al", 0.7717, 0.0697, 0.5484], ["Al", 0.5884, 0.5409, 0.5726], ["O", 0.6277, 0.0912, 0.9426], ["Al", 0.8549, 0.5618, 0.5014], ["O", 0.9961, 0.9542, 0.3903], ["O", 0.5013, 0.4273, 0.9639], ["O", 0.7637, 0.1024, 0.7153], ["Al", 0.2886, 0.9606, 0.1412], ["O", 0.1321, 0.7755, 0.469], ["Al", 0.3103, 0.1097, 0.3867], ["O", 0.7765, 0.8119, 0.2774], ["O", 0.6614, 0.8761, 0.0119], ["O", 0.8504, 0.4142, 0.9845], ["Al", 0.5381, 0.8852, 0.4896], ["Al", 0.6826, 0.4108, 0.9654], ["Al", 0.5558, 0.2457, 0.552], ["Al", 0.1569, 0.2132, 0.1558], ["Al", 0.1088, 0.6719, 0.3464], ["Al", 0.6911, 0.6236, 0.7768], ["O", 0.7455, 0.7693, 0.7688], ["O", 0.6221, 0.0405, 0.1902], ["Al", 0.7479, 0.2992, 0.1857], ["Al", 0.2961, 0.7035, 0.0171], ["Al", 0.9738, 0.3258, 0.9476], ["O", 0.8608, 0.0246, 0.9205], ["O", 0.9407, 0.2614, 0.7954], ["O", 0.8857, 0.7189, 0.5151], ["O", 0.7838, 0.201, 0.0767], ["O", 0.1818, 0.0655, 0.1179], ["O", 0.6638, 0.418, 0.1336], ["O", 0.2732, 0.4465, 0.4841], ["O", 0.0628, 0.2134, 0.3025], ["O", 0.8604, 0.3612, 0.2796], ["O", 0.9363, 0.5868, 0.8366], ["O", 0.5428, 0.3938, 0.576], ["O", 0.1088, 0.4479, 0.2135], ["O", 0.3001, 0.0777, 0.7126], ["Mg", 0.5085, 0.59, 0.0393], ["Al", 0.3673, 0.5373, 0.3903], ["O", 0.8693, 0.5711, 0.1569], ["Mg", 0.1718, 0.7258, 0.6452], ["Al", 0.862, 0.9523, 0.2977], ["Al", 0.3828, 0.1934, 0.7719], ["O", 0.1481, 0.6746, 0.951], ["O", 0.39, 0.8878, 0.5482], ["Mg", 0.835, 0.284, 0.433], ["Mg", 0.3176, 0.8218, 0.3878], ["O", 0.0352, 0.7423, 0.2161], ["O", 0.2417, 0.8479, 0.7594], ["O", 0.261, 0.322, 0.0762], ["O", 0.896, 0.4127, 0.5463], ["O", 0.465, 0.4368, 0.3006], ["O", 0.3228, 0.9783, 0.3016], ["O", 0.1226, 0.3156, 0.6241], ["O", 0.6215, 0.0129, 0.4756], ["O", 0.4567, 0.1816, 0.4322], ["Al", 0.1961, 0.4586, 0.0746], ["Al", 0.5092, 0.1039, 0.0507], ["O", 0.4879, 0.6105, 0.4657], ["O", 0.7421, 0.5737, 0.627], ["Mg", 0.155, 0.1454, 0.6511], ["O", 0.1803, 0.5573, 0.7094], ["Al", 0.9644, 0.3102, 0.6382], ["O", 0.0479, 0.051, 0.7531], ["Al", 0.0986, 0.9103, 0.7924], ["Al", 0.6042, 0.6958, 0.3745], ["Al", 0.3635, 0.9347, 0.7048], ["Al", 0.6481, 0.171, 0.8039], ["O", 0.2924, 0.24, 0.2962], ["O", 0.7045, 0.5551, 0.396], ["O", 0.5432, 0.576, 0.7321], ["O", 0.269, 0.646, 0.3361], ["O", 0.8992, 0.7399, 0.0243], ["Al", 0.7528, 0.0512, 0.0518], ["Mg", 0.0128, 0.0471, 0.0365], ["O", 0.0394, 0.222, 0.0391], ["Al", 0.8752, 0.7225, 0.1883], ["Al", 0.0729, 0.7817, 0.0493], ["Mg", 0.8153, 0.8511, 0.9146]]}, "run_times": ["r²SCAN and HSE06 on the channel's crystal in our DFT code (4 atoms): 11 s on 16 vCPUs (Intel Xeon).", "melt and quench of the insulator on the channel with PET-MAD, 10 runs (309 atoms): 1,320 to 1,928 s each on 16 vCPUs (AMD EPYC).", "r²SCAN relaxation of the stack in our DFT code, 10 runs (399 atoms): 326 to 770 s each on 16 vCPUs (AMD EPYC, Intel Xeon).", "melt, quench and vibrations of the glass with PET-MAD, on its energy's gradient, 6 runs (120 atoms): 5,809 to 6,019 s each on 4 vCPUs (AMD EPYC).", "r²SCAN relaxation of the glass in our DFT code, 6 runs (120 atoms): 62 to 354 s each on 16 vCPUs (AMD EPYC, Intel Xeon).", "levels of the glass in our DFT code, once with HSE06 and twice with dielectric-dependent PBE0, 6 runs (120 atoms): 157 to 385 s each on 16 vCPUs (AMD EPYC, Intel Xeon)."]}